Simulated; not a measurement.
{"title": "A matched pair for the selective deposition of Mo: MoO₂Br₂, with no inhibitor, on Cu(111) and on SiO₂", "precursor": "MoO₂Br₂ [dibromodioxomolybdenum]", "co-reactant": "H₂ [hydrogen]", "series": ["Selective deposition: MoO₂Br₂ [dibromodioxomolybdenum], with no inhibitor, on two surfaces. The first is each member in turn, and the second is amorphous SiO₂ with 4.1 OH per nm²", "Selective deposition: each precursor, with no inhibitor, on two surfaces. The first is bare Cu(111), and the second is amorphous SiO₂ with 4.1 OH per nm²"], "method": "Plane-wave PAW DFT, on periodic slabs. Learned potentials quenched any glass and proposed the poses and paths, and r²SCAN+rVV10 refined the lowest, so it gives the structures, bond lengths and charges. The other functionals' energies are single points on those structures, with hybrids only where the slab has a gap. A lower pose or path may exist, and only a few sorts of first reaction were searched.", "known_errors": "Such calculations failed our test of whether they predict a measured selectivity. A kinetic rule, which we fixed beforehand, turned their energies into a call of growth on one surface, on the other, or with no selectivity. It was right for 22 of 50 published cases (44%), where always saying “no selectivity” is right for 25. Of the 25 selective cases it got 6 and had 3 backwards, and it called 9 of the other 25 selective. Where all the functionals agreed it was right for 19 of 38. On 24 further cases it got 11, as does that same guess. This tests the slabs, the energies and that rule together, and says nothing of any one energy's accuracy. The simpler comparisons of rates that are given here weren't tested themselves, and neither they nor the methods' agreement should be read as a forecast of whether or where a film grows. Each surface is one small, ideal patch, which is taken to stay as it is. A rate is that of the most reactive site that was found, however scarce, so a face with few such sites can seem as reactive as one with many. Steps, grain boundaries, dirt, later reactions, the precursor's decomposition in the gas and the growth of nuclei are left out, so a ratio of first steps' rates isn't a film's selectivity. This method's transition states missed our check against measurements: r²SCAN+rVV10 put 18 of 19, mostly of small molecules on silicon and metals, lower against the gas than experiments do, and was off by 0.38 eV on average (76% of their mean size, or 3.7 decades in a rate at 250 °C), and rev-vdW-DF2 by 0.30 eV (59%). A second check judged r²SCAN+rVV10's mean errors by pass marks that we fixed beforehand. Its measurements are mostly of small molecules, and its desorptions mostly of weakly bound ones, near 200 K. The 55 free-energy barriers to desorption from metals were 22% off, mostly too high, which passes, but is no better than guessing one value for all (rev-vdW-DF2 was 30% off, mostly too low, and misses). Without Au and Ag r²SCAN+rVV10's error is 32%, which would miss. The 31 on bare oxides and graphite were 18% off, which passes (rev-vdW-DF2 was 29% off, and misses). The 20 prefactors of desorption were 1.5 decades off, mostly too high, which only just passes, but is no better than guessing one value for all. The 16 free-energy barriers to a first reaction on metals were 26% off, mostly too low, which misses (rev-vdW-DF2 was 26% off, mostly too low, and misses). The 14 free-energy barriers to a layer's decomposition on metals were 51% off, mostly too high, which misses, and is no better than guessing one value for all (rev-vdW-DF2 was 50% off, and misses). The worst was four times too high, in a perfect layer that left its fragments no free site, and 3 more layers gave no value. The 10 chances that a precursor reacts at a collision were 4.2 decades off, too high in 8, which misses, and is no better than guessing one value for all (rev-vdW-DF2 was 4.0 decades off, too high in 8, and misses). About half of those references are our estimates from the dose that saturates a face, whereas the calculation is for its best site. The 12 chances that H₂ or CH₄ reacts at a collision with a metal were 1.6 decades off, too high in 12, which passes (rev-vdW-DF2 was 1.0 decades off, too high in 10, and passes). The 43 full layers' densities were 27% off, which misses. On metals the outcome was right for 42 of 43 molecules that react on heating, and 18 of 27 that leave whole, which misses. Another 5 of its slowest cases hadn't ended. No rate was checked for a precursor of Mo, Ru or Hf, on a native oxide, or for any precursor on a layer. The SiO₂ slab isn't in its lowest form. The values here count from the slab as it was prepared, unless they say otherwise.", "definitions": "Energies are electronic ones, in eV, with no zero-point term. A binding energy, a top and a reaction energy count from the surface and the molecule apart, and are negative where they lie lower. A reaction's top is its highest saddle, or what stands in for one, and its products may lie higher still. Its barrier is that top above the whole molecule's bound state, as it's given. No barrier was searched between that state and the gas or a path's start, so the desorption barrier is taken as the binding's size. A reaction's values are those of the site where its path was followed, and its product may lie lower at another. A table of the fastest reaction's rates takes each method's own fastest at each temperature. A star marks what is bound to the surface, and ·H a molecule or ligand that has taken up a hydrogen.", "rates": {"about": "Rates are by transition-state theory, from each named method's energies on r²SCAN+rVV10's structures, with a value for each temperature. The spread is the range of the methods' logarithms. rev-vdW-DF2 and optB88-vdW are close kin, so their agreement shows little. Gases are ideal, with their translation, rigid rotation, symmetry number and spin. Calculated vibrations are r²SCAN+rVV10's harmonic ones, of the whole molecule and of the surface's light atoms that it engages. A small imaginary one counts as real, and any under 50 cm⁻¹ is raised to that. Estimated vibrations come from a rule of ours, which turns a gas's rigid motions into soft vibrations and is fitted to calculated ones, so their prefactors are only typical ones. On 919 calculated states, most of them outside that fit, it misses the free energy's thermal part by 12% on average (about 13-fold in a rate at 280 °C), and by far more with bulky ligands, so it's shifted to match a like calculated state where there is one. Where H₂ meets a precursor's fragment, the estimate for a top or an added product is instead the median of the like calculated ones, which misses those by 7% on average. Every site is taken to cover 0.2 nm², to match the calculated one, to ignore its neighbours and to trap each molecule that strikes it while it's empty. Desorption follows from that by detailed balance. “At once” marks a constant over kT/h, about 10¹³ s⁻¹, where this theory fails and no spread is given. A reaction's rate is how fast an unreacted site is converted for good, if that were its only reaction. A product can fall back until its by-product leaves, or until a further step uses it up, which is assumed to take a second. Only the time that a site spends unreacted is counted, so a rate can exceed that step's. An H atom that splits off an arriving molecule on a metal is assumed not to return. The rate includes the wait for a molecule, so it can't exceed the collisions, and methods that all reach that limit may still differ on the barrier. Tunnelling, other conformers and a weakly bound molecule's free gliding are left out, so the spread isn't the whole error. These are single steps on an ideal face, and not rates of growth.", "celsius": [250, 400, 550], "pressures_Pa": {"precursor": 10, "co-reactant": 100}}, "surfaces": {"Cu(111)": {"is": "bare Cu(111)", "work_function_eV": {"r²SCAN+rVV10": 4.93}}, "SiO₂": {"is": "amorphous SiO₂ with 4.1 OH per nm²", "note": "This is one patch of 1.5 nm² of one glass, whose sites differ from each other and from other patches'. It has strained small rings, and hollows about 5 Å deep.", "slab's_band_edges_from_the_vacuum_eV": {"r²SCAN+rVV10": {"highest_filled": -8.15, "lowest_empty": -1.93}, "HSE06-D3(BJ)": {"highest_filled": -9.09, "lowest_empty": -1.75}}}}, "precursor_on_the_clean_surfaces": {"Cu(111)": {"cell": "0.88 nm², 64 atoms before the gas, 4×4 k-points and 540 eV", "whole_molecule": {"held_by": "3 bonds between its Mo and the face's Cu, 2 bonds between its O and the face's Cu and 3 bonds between its Br and the face's Cu", "shortest_distances_Å": {"its Mo to the face's Cu": 2.64, "its O to the face's Cu": 2.05, "its Br to the face's Cu": 2.6}, "its_most_stretched_bond": "Mo–Br, by 15%", "bader_charge_of_the_bound_molecule_e": -0.71, "binding_energy_eV": {"r²SCAN+rVV10": -1.71, "rev-vdW-DF2": -1.1, "optB88-vdW": -1.15, "spread": "0.61 eV (36%)"}, "vibrations": "calculated", "desorption": {"log10_prefactor_per_second_at_400_C": 16.9, "log10_rate_constant_per_second": {"r²SCAN+rVV10": [1.7, 5.1, 7.3], "rev-vdW-DF2": [7.5, 9.6, 10.9], "optB88-vdW": [7.1, 9.3, 10.7], "spread": [5.8, 4.5, 3.6]}}}, "fastest_reaction_by_r²SCAN+rVV10_at_400_C": {"equation": "MoO₂Br₂ → MoO₂Br* + Br* (one of its paths)", "doubts": ["Its top is the highest structure on the lowest way through all that DFT's search calculated, and may be no true saddle.", "Some of these results are doubtful; see the notes after them."], "sort": "a reaction in which its Mo–Br bond parts", "lengths_at_its_top_Å": {"Mo–Br, parting": 3.31}, "bader_charge_of_the_gas's_atoms_at_its_end_e": -0.71, "barrier_eV": {"r²SCAN+rVV10": 0.09, "rev-vdW-DF2": 0.11, "optB88-vdW": 0.11, "spread": "0.02 eV"}, "top_eV": {"r²SCAN+rVV10": -1.61, "rev-vdW-DF2": -1.0, "optB88-vdW": -1.04, "spread": "0.61 eV (38%)"}, "reaction_energy_eV": {"r²SCAN+rVV10": -2.15, "rev-vdW-DF2": -1.5, "optB88-vdW": -1.54, "spread": "0.65 eV (30%)"}, "vibrations": "calculated", "log10_prefactor_per_second_at_400_C": 12.3, "notes_on_the_results": {"doubts": ["An approximate top stands in for its transition state, so its rate is rough. By r²SCAN+rVV10 at 400 °C its product mostly falls back, so its rate rests on the assumed further step, and would be higher if that is quicker, as when its parts move apart on the metal or one of them desorbs."]}}, "log10_rate_of_the_fastest_reaction_per_site_per_second": {"r²SCAN+rVV10": [4.0, 2.5, -0.2], "rev-vdW-DF2": [0.8, -2.2, -4.1], "optB88-vdW": [1.2, -1.9, -3.9], "spread": [3.2, 4.7, 3.9]}, "other_reactions": [{"equation": "MoO₂Br₂ → MoO₂Br* + Br* (one of its paths)", "doubts": ["Some of these results are doubtful; see the notes after them."], "r²SCAN+rVV10": {"top_eV": -1.61, "reaction_energy_eV": -2.12}, "notes_on_the_results": {"doubts": ["At 400 °C its product mostly falls back.", "Its reaction energy is that of a lower form of the product, to which no way was calculated."]}}]}, "SiO₂": {"cell": "1.45 nm², 101 atoms before the gas, 1×1 k-points and 540 eV", "whole_molecule": {"held_by": "2 hydrogen bonds between its O and the face's H", "shortest_distances_Å": {"its O to the face's H": 1.87}, "bader_charge_of_the_bound_molecule_e": 0.04, "binding_energy_eV": {"r²SCAN+rVV10": -0.89, "rev-vdW-DF2": -0.82, "optB88-vdW": -1.07, "HSE06-D3(BJ)": -1.15, "ωB97M-V": -0.86, "spread": "0.33 eV (37%)"}, "vibrations": "calculated", "desorption": {"log10_prefactor_per_second_at_400_C": 17.6, "log10_rate_constant_per_second": {"r²SCAN+rVV10": [10.3, 11.9, 12.9], "rev-vdW-DF2": [10.9, 12.4, "at once"], "optB88-vdW": [8.6, 10.6, 11.8], "HSE06-D3(BJ)": [7.8, 10.0, 11.4], "ωB97M-V": [10.6, 12.1, 13.1], "spread": [3.1, 2.4, null]}}}, "fastest_reaction_by_r²SCAN+rVV10_at_400_C": {"equation": "O–H* + MoO₂Br₂ → O–MoO₂Br* + HBr", "sort": "exchange of its Br with the face's O–H", "lengths_at_its_top_Å": {"O–H, parting": 1.15, "H–Br, forming": 1.75, "Mo–O, forming": 2.05}, "barrier_eV": {"r²SCAN+rVV10": 0.84, "rev-vdW-DF2": 0.97, "optB88-vdW": 1.07, "HSE06-D3(BJ)": 1.09, "ωB97M-V": 0.87, "spread": "0.25 eV (30%)"}, "top_eV": {"r²SCAN+rVV10": -0.05, "rev-vdW-DF2": 0.15, "optB88-vdW": 0.01, "HSE06-D3(BJ)": -0.06, "ωB97M-V": 0.01, "spread": "0.21 eV"}, "reaction_energy_with_the_by_product_in_the_gas_eV": {"r²SCAN+rVV10": 0.16, "rev-vdW-DF2": 0.26, "optB88-vdW": 0.13, "HSE06-D3(BJ)": 0.12, "ωB97M-V": 0.05, "spread": "0.21 eV (131%)"}, "desorption_barrier_of_the_by_product_eV": {"r²SCAN+rVV10": 0.38, "rev-vdW-DF2": 0.34, "optB88-vdW": 0.39, "HSE06-D3(BJ)": 0.4, "ωB97M-V": 0.32, "spread": "0.08 eV (21%)"}, "vibrations": "calculated", "log10_prefactor_per_second_at_400_C": 12.6}, "log10_rate_of_the_fastest_reaction_per_site_per_second": {"r²SCAN+rVV10": [-0.5, -0.7, -0.7], "rev-vdW-DF2": [-2.4, -2.1, -1.9], "optB88-vdW": [-1.0, -1.1, -1.0], "HSE06-D3(BJ)": [-0.4, -0.6, -0.7], "ωB97M-V": [-1.1, -1.1, -1.1], "spread": [2.0, 1.5, 1.2]}, "other_reactions": [{"equation": "O–H* + MoO₂Br₂ → O–MoOBr₂(OH)*", "r²SCAN+rVV10": {"top_eV": -0.3, "reaction_energy_eV": -0.39}, "notes_on_the_results": {"doubts": ["At 400 °C its product mostly falls back."]}}]}}, "co_reactant_on_the_clean_surface": {"Cu(111)": {"cell": "0.88 nm², 64 atoms before the gas, 4×4 k-points and 510 eV", "whole_molecule": {"held_by": "no bond or hydrogen bond, going by distances", "shortest_distances_Å": {"its H to the face's Cu": 2.99}, "bader_charge_of_the_bound_molecule_e": -0.01, "binding_energy_eV": {"r²SCAN+rVV10": -0.04, "rev-vdW-DF2": -0.04, "optB88-vdW": -0.06, "spread": "0.02 eV"}, "vibrations": "calculated", "desorption": {"log10_prefactor_per_second_at_400_C": 11.2, "log10_rate_constant_per_second": {"r²SCAN+rVV10": [11.8, 11.7, 11.6], "rev-vdW-DF2": [11.9, 11.7, 11.6], "optB88-vdW": [11.7, 11.6, 11.5], "spread": [0.2, 0.1, 0.1]}}}, "fastest_reaction_by_r²SCAN+rVV10_at_400_C": {"equation": "H₂ → H* + H*", "doubts": ["Some of these results are doubtful; see the notes after them."], "sort": "scission of its H–H bond", "lengths_at_its_top_Å": {"H–H, parting": 0.91}, "bader_charge_of_the_gas's_atoms_at_its_end_e": -0.6, "barrier_eV": {"r²SCAN+rVV10": 0.37, "rev-vdW-DF2": 0.57, "optB88-vdW": 0.68, "spread": "0.31 eV (84%)"}, "top_eV": {"r²SCAN+rVV10": 0.33, "rev-vdW-DF2": 0.53, "optB88-vdW": 0.62, "spread": "0.29 eV (88%)"}, "reaction_energy_eV": {"r²SCAN+rVV10": -0.73, "rev-vdW-DF2": -0.38, "optB88-vdW": -0.28, "spread": "0.45 eV (62%)"}, "vibrations": "calculated", "log10_prefactor_per_second_at_400_C": 9.6, "notes_on_the_results": {"doubts": ["By r²SCAN+rVV10 at 400 °C its H could return within a second, so its rate holds only if that H is carried off.", "Its reaction energy is that of a lower form of the product, to which no way was calculated."]}}, "log10_rate_of_the_fastest_reaction_per_site_per_second": {"r²SCAN+rVV10": [1.4, 2.0, 2.4], "rev-vdW-DF2": [-0.6, 0.5, 1.2], "optB88-vdW": [-1.5, -0.2, 0.6], "spread": [2.9, 2.2, 1.8]}}}, "co_reactant_on_what_the_precursor_leaves_at_250_C": {"SiO₂": {"the_fragment": "It's the product of O–H* + MoO₂Br₂ → O–MoO₂Br* + HBr. The fragment is taken as given. By r²SCAN+rVV10 at 250 °C and 10 Pa it forms at 10^-0.5 s⁻¹ for each site. An atom that is called the face's may be the fragment's.", "cell": "1.45 nm², 104 atoms before the gas, 1×1 k-points and 540 eV", "whole_molecule": {"held_by": "no bond or hydrogen bond, going by distances", "shortest_distances_Å": {"its H to the face's H": 2.07}, "bader_charge_of_the_bound_molecule_e": 0.01, "binding_energy_eV": {"r²SCAN+rVV10": -0.13, "rev-vdW-DF2": -0.15, "optB88-vdW": -0.17, "HSE06-D3(BJ)": -0.17, "ωB97M-V": -0.14, "spread": "0.04 eV (31%)"}, "vibrations": "calculated", "desorption": {"log10_prefactor_per_second_at_400_C": 12.8, "log10_rate_constant_per_second": {"r²SCAN+rVV10": [12.7, 12.7, 12.7], "rev-vdW-DF2": [12.5, 12.6, 12.6], "optB88-vdW": [12.3, 12.4, 12.5], "HSE06-D3(BJ)": [12.3, 12.5, 12.5], "ωB97M-V": [12.6, 12.6, 12.7], "spread": [0.4, 0.3, 0.2]}}}, "fastest_reaction_by_r²SCAN+rVV10_at_400_C": {"equation": "MoO₂Br* + H₂ → MoHO₂* + HBr", "sort": "transfer of its hydrogen to the fragment's Br", "reaction_energy_with_the_by_product_in_the_gas_eV": {"r²SCAN+rVV10": 1.45, "rev-vdW-DF2": 1.38, "optB88-vdW": 1.44, "HSE06-D3(BJ)": 1.31, "ωB97M-V": 1.21, "spread": "0.24 eV (17%)"}, "the_same_with_the_product_settled_to_a_lower_form_which_the_rates_do_not_use_eV": {"r²SCAN+rVV10": 1.07, "rev-vdW-DF2": 1.04, "optB88-vdW": 1.12, "HSE06-D3(BJ)": 0.94, "ωB97M-V": 0.86, "spread": "0.26 eV (24%)"}, "desorption_barrier_of_the_by_product_eV": {"r²SCAN+rVV10": 0.33, "rev-vdW-DF2": 0.3, "optB88-vdW": 0.32, "HSE06-D3(BJ)": 0.3, "ωB97M-V": 0.1, "spread": "0.23 eV (70%)"}, "vibrations": "calculated", "notes_on_the_results": {"doubts": ["Its energy rises all the way to its products, with no transition state."]}}, "log10_rate_of_the_fastest_reaction_per_site_per_second": {"r²SCAN+rVV10": [-7.6, -4.8, -3.0], "rev-vdW-DF2": [-7.0, -4.3, -2.7], "optB88-vdW": [-7.5, -4.7, -2.9], "HSE06-D3(BJ)": [-6.4, -3.8, -2.2], "ωB97M-V": [-6.8, -4.3, -2.6], "spread": [1.2, 1.0, 0.8]}, "other_reactions": [{"equation": "MoO₂Br* + H₂ → MoHOBr(OH)*", "doubts": ["Some of these results are doubtful; see the notes after them."], "r²SCAN+rVV10": {"top_eV": 1.3, "reaction_energy_eV": -0.04}, "notes_on_the_results": {"doubts": ["At 400 °C its product mostly falls back.", "Another proposed path, which might be lower, came to nothing in DFT."]}}]}}, "comparison": {"about": "These are calculated steps on ideal slabs, and no forecast of whether or where a film grows, even where the methods agree. A rule that we built on such steps called 22 of 50 published cases of selective deposition rightly (44%), where always saying “no selectivity” gets 25. What follows comes from the same states as the rates above. The precursor's uptake is how often an empty site gains it for at least a second. Where the bound molecule stays that long, every collision is assumed to count, less any that a calculated saddle before that state turns back. Otherwise it's the collisions times the chance of its likeliest reaction that leaves its central atom there. It has a range where a product can fall back or carry that atom off, or where the whole molecule, if it ignored its neighbours, would fill most sites but leaves within a second, as the further step that uses that state up takes a second or no time. Where r²SCAN+rVV10 has a by-product leave within that second, its calculated exit is the further step, and gives no range.", "log10_of_the_precursor's_uptake_on_Cu(111)_over_that_on_SiO₂": {"r²SCAN+rVV10": ["2.2 to 4.6", "1.3 to 4.7", "-1.0 to 4.7"], "rev-vdW-DF2": ["0.1 to 6.5", "-2.5 to 6.2", "-4.2 to 5.9"], "optB88-vdW": ["-0.7 to 5.2", "-3.1 to 5.1", "-4.7 to 5.0"], "spread": [2.9, 4.4, 3.7]}, "at_400_C": "By r²SCAN+rVV10, on Cu(111) the precursor is taken up by reacting (MoO₂Br₂ → MoO₂Br* + Br* (one of its paths)), at very roughly 10^3 s⁻¹, or at very roughly 10^4 s⁻¹ if that product, which can fall back, is used up at once. On Cu(111) the top is approximate, so the rate is rough. On SiO₂ the precursor is taken up by reacting (O–H* + MoO₂Br₂ → O–MoO₂Br* + HBr), at about 10^-1 s⁻¹, or at about 10^1 s⁻¹ if the product of another path (O–H* + MoO₂Br₂ → O–MoOBr₂(OH)*), which can fall back, is used up at once. Its calculated uptake is at least tenfold faster on Cu(111) by r²SCAN+rVV10, but left undecided between the two by rev-vdW-DF2 and optB88-vdW."}, "run_times": {"about": "Measured hours of all the calculations that this pair draws on, most of which other records share. A card is a GPU.", "programs": ["dft", "dft", "PET-MAD-S 1.6.0", "dft-python", "simple-dftd3 1.7"], "r²SCAN+rVV10": {"core_hours": 451.6}, "rev-vdW-DF2": {"core_hours": 37.16}, "optB88-vdW": {"core_hours": 25.58}, "HSE06-D3(BJ)": {"core_hours": 5.14, "card_hours": 0.06}, "ωB97M-V": {"core_hours": 31.94, "card_hours": 0.12}, "searches, and other runs": {"core_hours": 168.83, "card_hours": 0.11}}}